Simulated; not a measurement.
{"formula": "Sb4O5Br2", "space_group": "P2_1/c", "property": "Seebeck coefficient against doping and temperature", "of": {"carriers": "holes"}, "method": {"name": "Boltzmann equation at a constant relaxation time, on HSE06's bands with spin–orbit coupling, as our own script fitted them to its levels and r²SCAN's", "program": "The DFT code and BoltzTraP2 26.3.1", "known_error": "In our only tests with gaps over 1 eV in r²SCAN, on three oxides and TiCoSb, whose gaps reach 2.2 eV, it fell short of all 14 measured coefficients, typically by a third. Our checks add no k-points between the lines that a note describes, so a value can occasionally be off by several times what they show, above all where many bands cross near an edge, as in a supercell."}, "notes": ["Each mass is that of one parabolic band with as many holes and the same conductivity or Seebeck coefficient.", "The values without an axis are for grains of all orientations side by side. In so low a symmetry the axes are the conductivity's principal ones, which are found anew at each doping and temperature.", "While one sign of carrier conducts, the coefficient depends on how the relaxation time changes with energy, and not on its length. The second set of values has scattering in proportion to the density of states, which in doped crystals missed measurements by more, nearly always falling short, and sometimes had the wrong sign.", "Doping only moves the Fermi level in the static crystal's bands, which is crude at 10²¹ per cm³. Phonon drag and polarons are left out, and whether the crystal can be so doped or so heated isn't calculated.", "The remaining notes are on the crystal's structure and ground state.", "The gap in r²SCAN is typically 20 to 30% too narrow, by our tests.", "With spin–orbit coupling a gap in r²SCAN is usually too narrow, so it needn't be nearer the real one than the gap without."], "values": {"net_doping_per_cm3": [1e+18, 1e+19, 1e+20, 1e+21], "seebeck_coefficient_microvolt_per_K": {"300 K": [441, 251, 122, 60], "600 K": [600, 405, 234, 108], "900 K": [692, 494, 305, 143]}, "seebeck_coefficient_with_scattering_by_density_of_states_microvolt_per_K": {"300 K": [379, 188, 32, 5], "600 K": [482, 286, 105, 10], "900 K": [561, 364, 174, 39]}, "seebeck_coefficient_by_axis_microvolt_per_K": {"best conducting": {"300 K": [440, 249, 120, 69], "600 K": [598, 403, 242, 112], "900 K": [695, 497, 307, 140]}, "second": {"300 K": [442, 252, 126, 59], "600 K": [607, 412, 233, 109], "900 K": [694, 496, 308, 150]}, "third": {"300 K": [442, 252, 121, null], "600 K": [594, 398, 226, null], "900 K": [null, null, null, null]}}, "conductivity_over_relaxation_time_1e18_per_ohm_m_s": {"300 K": [0.043, 0.42, 3.7, 23], "600 K": [0.032, 0.32, 2.9, 20], "900 K": [0.024, 0.24, 2.3, 18]}, "conductivity_over_relaxation_time_by_axis_1e18_per_ohm_m_s": {"best conducting": {"300 K": [0.049, 0.48, 4.2, 28], "600 K": [0.037, 0.36, 3.3, 25], "900 K": [0.028, 0.28, 2.7, 21]}, "second": {"300 K": [0.046, 0.46, 4.1, 26], "600 K": [0.036, 0.36, 3.3, 23], "900 K": [0.027, 0.27, 2.6, 20]}, "third": {"300 K": [0.032, 0.32, 2.8, null], "600 K": [0.024, 0.24, 2.1, null], "900 K": [null, null, null, null]}}, "fermi_level_below_the_valence_band_top_eV": {"300 K": [-0.07, 0.0, 0.1, 0.24], "600 K": [-0.21, -0.09, 0.05, 0.22], "900 K": [-0.4, -0.22, -0.03, 0.19]}, "conductivity_mass_in_electron_masses": {"300 K": [0.66, 0.67, 0.77, 1.2], "600 K": [0.87, 0.88, 0.96, 1.4], "900 K": [1.2, 1.2, 1.2, 1.6]}, "seebeck_mass_in_electron_masses": {"300 K": [0.67, 0.68, 0.99, 2.0], "600 K": [1.1, 1.2, 1.4, 2.0], "900 K": [1.5, 1.6, 1.6, 1.9]}, "highest_power_factor_over_relaxation_time_1e10_W_per_m_K2_s": {"300 K": 11, "600 K": 25, "900 K": 37}, "doping_at_that_power_factor_per_cm3": {"300 K": 5e+20, "600 K": 6e+20, "900 K": 8e+20}, "seebeck_coefficient_at_that_power_factor_microvolt_per_K": {"300 K": 91, "600 K": 135, "900 K": 158}, "with_a_coefficient_of_at_least_100_microvolt_per_K": {"highest_power_factor_over_relaxation_time_1e10_W_per_m_K2_s": {"300 K": 11}, "doping_at_that_power_factor_per_cm3": {"300 K": 3e+20}, "seebeck_coefficient_at_that_power_factor_microvolt_per_K": {"300 K": 101}}, "gap_of_these_bands_eV": 3.12}, "structure": {"cell": {"a": 6.728, "b": 5.199, "c": 13.48, "beta": 98.48}, "sites": [["Sb", "4e", 0.171, 0.2236, 0.5551], ["Sb", "4e", 0.1942, 0.6103, 0.7993], ["O", "2a", 0, 0, 0], ["O", "4e", 0.0677, 0.0064, 0.4187], ["O", "4e", 0.067, 0.1643, 0.2093], ["Br", "4e", 0.484, 0.2089, 0.8824]], "relaxed_in": "r²SCAN", "starting_structure": "a measured one from the Crystallography Open Database"}, "ground_state": {"method": "r²SCAN", "program": "dft", "energy_above_hull_meV_per_atom": 0, "magnetic_order": "none"}, "notes_on_the_results": {"notes": ["The bands are r²SCAN's, corrected by a fit to HSE06's own levels at 35 k-points. Near the edges the fit misses a point that is left out of it by about 2 meV, on average.", "The bands have a gap of 3.12 eV, against a gap of 2.58 eV in r²SCAN with spin–orbit coupling.", "The sums count the calculated bands' states within 1.2 eV of the band edges, with BoltzTraP2's limit on the Fermi function's argument (fd._FD_XMAX) set to 60. For the second set, our script finds the mean squared velocity at each energy in bins of 0.005 meV, on up to eight randomly shifted k-meshes.", "BoltzTraP2 interpolated the bands from 1,831 k-points that symmetry leaves distinct, and misses further points near the edges by about 3 meV. The crystal's lattice planes lie up to 13.3 Å apart, so each k-point near a band edge was put on a line of 16 across the zone, at right angles to those planes. As a check, the sums were repeated with lines of half as many, and with a Fourier series that is smoother from one line to the next, each time with other random shifts. That changes the given tables of Seebeck coefficients and conductivities by 5% or less, with a coefficient's size taken as at least 86 μV/K and at most 500. Any that it changes by over 5%, or doesn't give, is null, as is an axis's coefficient wherever its conductivity is. So is any mass or power factor that rests on one, or itself changes by over 10%, or whose best doping isn't settled.", "The highest power factor is sought among the dopings of 10¹⁷ to 10²¹ per cm³ that give the coefficient the carriers' own sign, and leave the Fermi level within 0.5 eV of the gap. At 300 K its coefficient is under 100 μV/K in size, so the carriers' own conduction of heat would leave a poor thermoelectric."]}, "run_times": {"this_property": ["r²SCAN+SOC single point with band energies, 8 runs (22 atoms, 24 k-points): from 15 s (bands at 1 k-point) to 93 s (bands at 50 k-points) on 16 vCPUs, summing to 7.7 min.", "Gaussian-process model of a hybrid's correction to the bands, 3 runs: 1 to 2 s each on 4 vCPUs (AMD EPYC), summing to 4 s.", "HSE06+SOC single point with band energies, 4 runs (22 atoms, 8 k-points, light settings): from 1.8 min (bands at 6 k-points) to 3.7 min (bands at 9 k-points) on 32 vCPUs, summing to 12 min.", "r²SCAN+SOC single point with band energies, 23 runs (22 atoms, 24 k-points): from 49 s (bands at 72 k-points) to 4.5 min (bands at 71 k-points) on 16 vCPUs (Intel Xeon), summing to 44 min.", "BoltzTraP2, band interpolation and Boltzmann transport, 3 runs (22 atoms, 12 bands): from 27 s (923 irreducible k-points) to 66 s (1,831 irreducible k-points) on 4 vCPUs (AMD EPYC), summing to 2.2 min.", "Together these used 20 vCPU-hours."]}}